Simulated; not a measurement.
{"formula": "ZnAlVO4", "space_group": "Imma", "property": "phonon spectrum", "method": {"name": "harmonic phonons by finite displacements in r²SCAN+U", "program": "The DFT code for the forces and phonopy 4.13 for the interpolation, with our own scripts for the force constants and sums", "known_error": "In our tests of r²SCAN on magnetic insulators, mostly with a U, the highest optical frequency at Γ, without any longitudinal shift, was typically 1% from the measured one and at worst 35% (17 crystals), and the entropy, which lacks the spins' part, up to 22% too low (4)."}, "notes": ["The force constants are from frozen waves at 6 distinct wavevectors, on a superlattice that is at least 11 Å across.", "Its magnetic state has less symmetry than its space group, as has any distortion that comes with it, which can split modes, and where it makes two kinds of one named point, the softer is listed.", "The LO–TO splitting is from Born charges and ε∞ found by perturbation theory with PBEsol+U, on the crystal as relaxed in PBEsol+U, with a U of 2.4 eV on V, so the longitudinal modes and the highest frequency are less sure than the rest.", "The optical frequencies at Γ are without the shift of the longitudinal modes.", "The sums over the modes are given whether or not the crystal survives to each temperature, and leave out anharmonicity, thermal expansion and the spins' part.", "An instability between the calculated wavevectors could be missed, as could a weak one to a uniform strain.", "The Debye temperature is that of a Debye spectrum with the same mean frequency, and can lie far from the usual one, which rests on the sound waves.", "The dispersion's lines are in the reciprocal axes of the conventional cell, and run from Γ up to the wave that doubles the primitive cell. A point with * is interpolated, which is least sure for the lowest branches, and can make a real mode imaginary. At ζ = 0 the longitudinal modes have their shift for that direction. The moments make some equivalent directions unlike. Each line is only one of those, and its indices don't say which.", "Wavevectors q are in the reciprocal axes of the conventional cell.", "The remaining notes are on the crystal's structure and ground state.", "In our tests on oxides, the gap in r²SCAN with a U missed measured ones by 0.5 eV on average, and was about as often too wide as too narrow.", "r²SCAN+U can choose the wrong magnetic order, or give one to a crystal that really has none."], "caution": "Some of these results are doubtful; see the notes after them.", "structure": {"cell": {"a": 5.744, "b": 5.838, "c": 8.394}, "sites": [["Zn", "4e", 0, 0.25, 0.6273], ["Al", "4c", 0.25, 0.25, 0.25], ["V", "4a", 0, 0, 0], ["O", "8h", 0, 0.0316, 0.2436], ["O", "8i", 0.2341, 0.25, 0.0213]], "relaxed_in": "r²SCAN+U (U = 1 eV on V)", "starting_structure": "a calculated one from the Alexandria database"}, "values": {"has_imaginary_modes": false, "highest_frequency_cm-1": 739, "optical_frequencies_at_gamma_cm-1": [145, 180, 187, 188, 189, 200, 202, 215, 227, 237, 328, 347, 352, 369, 408, 408, 422, 434, 434, 438, 458, 459, 461, 470, 470, 474, 507, 511, 546, 555, 583, 602, 606, 610, 618, 633, 637, 694, 712], "highest_longitudinal_frequency_at_gamma_cm-1": 738, "frequencies_at_zone_boundary_cm-1": {"q = (0, 1/2, 1/2)": [109, 114, 136, 139, 171, 188, 197, 202, 211, 240, 263, 272, 290, 313, 330, 339, 344, 371, 398, 414, 430, 434, 442, 454, 455, 465, 482, 514, 518, 521, 529, 543, 551, 589, 593, 595, 610, 612, 667, 681, 692, 739], "q = (1/2, 0, 1/2)": [111, 111, 134, 142, 165, 181, 188, 198, 203, 269, 269, 271, 301, 322, 324, 369, 375, 399, 399, 408, 416, 433, 436, 458, 465, 469, 487, 494, 495, 519, 534, 534, 573, 582, 588, 595, 598, 602, 671, 677, 711, 738], "q = (1/2, 1/2, 0)": [125, 130, 149, 150, 173, 173, 189, 195, 253, 265, 271, 272, 298, 301, 332, 340, 343, 359, 400, 414, 425, 435, 441, 447, 469, 478, 488, 489, 503, 515, 561, 567, 581, 590, 595, 595, 608, 612, 667, 671, 686, 688], "q = (0, 0, 1)": [135, 137, 146, 162, 179, 183, 184, 201, 230, 265, 272, 280, 297, 303, 322, 343, 370, 370, 386, 387, 428, 432, 446, 449, 452, 475, 480, 486, 526, 529, 551, 565, 566, 580, 593, 609, 614, 615, 657, 684, 687, 709]}, "dispersion_cm-1": {"(ζ, 0, 0)": {"ζ = 0": [0, 0, 0, 144, 180, 187, 188, 189, 200, 212, 215, 228, 237, 329, 347, 352, 369, 408, 408, 424, 434, 437, 438, 458, 461, 462, 469, 470, 496, 511, 546, 553, 581, 583, 602, 606, 618, 628, 637, 693, 712, 726], "ζ = 1/2*": [90, 125, 150, 158, 161, 178, 185, 208, 225, 233, 238, 239, 313, 321, 346, 358, 395, 396, 400, 410, 419, 422, 439, 456, 456, 480, 484, 485, 503, 516, 525, 556, 568, 584, 588, 594, 596, 631, 650, 684, 706, 727], "ζ = 1": [135, 137, 146, 162, 179, 183, 184, 201, 230, 265, 272, 280, 297, 303, 322, 343, 370, 370, 386, 387, 428, 432, 446, 449, 452, 475, 480, 486, 526, 529, 551, 565, 566, 580, 593, 609, 614, 615, 657, 684, 687, 709]}, "(0, ζ, 0)": {"ζ = 0": [0, 0, 0, 144, 180, 187, 189, 194, 200, 202, 216, 227, 237, 328, 347, 352, 369, 408, 422, 433, 434, 434, 444, 458, 459, 461, 469, 474, 507, 511, 542, 546, 555, 583, 606, 610, 618, 633, 637, 694, 712, 719], "ζ = 1/2*": [108, 127, 147, 163, 164, 181, 199, 220, 230, 233, 239, 248, 268, 287, 347, 360, 366, 388, 399, 409, 415, 434, 442, 446, 459, 465, 478, 508, 515, 522, 543, 551, 563, 567, 586, 595, 609, 632, 673, 686, 690, 719], "ζ = 1": [135, 137, 146, 162, 179, 183, 184, 201, 230, 265, 272, 280, 297, 303, 322, 343, 370, 370, 386, 387, 428, 432, 446, 449, 452, 475, 480, 486, 526, 529, 551, 565, 566, 580, 593, 609, 614, 615, 657, 684, 687, 709]}, "(0, 0, ζ)": {"ζ = 0": [0, 0, 0, 144, 180, 187, 188, 189, 201, 206, 215, 227, 237, 329, 347, 352, 369, 408, 408, 431, 434, 437, 438, 458, 461, 462, 469, 470, 489, 511, 546, 555, 578, 595, 602, 606, 615, 618, 637, 694, 712, 730], "ζ = 1/2*": [81, 88, 142, 160, 170, 178, 181, 207, 210, 216, 225, 244, 272, 327, 330, 365, 385, 385, 410, 417, 420, 428, 432, 452, 458, 468, 476, 500, 508, 531, 537, 541, 569, 581, 590, 603, 614, 624, 663, 681, 713, 715], "ζ = 1": [135, 137, 146, 162, 179, 183, 184, 201, 230, 265, 272, 280, 297, 303, 322, 343, 370, 370, 386, 387, 428, 432, 446, 449, 452, 475, 480, 486, 526, 529, 551, 565, 566, 580, 593, 609, 614, 615, 657, 684, 687, 709]}}, "density_of_states": {"bin_width_cm-1": 40, "percent_of_modes": [0, 1, 2, 7, 7, 7, 6, 3, 5, 6, 10, 9, 8, 6, 9, 6, 3, 6, 1]}, "mean_frequency_cm-1": 409, "mean_frequency_by_element_cm-1": {"Zn": 191, "Al": 406, "V": 315, "O": 488}, "debye_temperature_of_the_mean_frequency_K": 785, "widest_gap_cm-1": 0, "zero_point_energy_meV_per_atom": 76.1, "vibrational_free_energy_meV_per_atom": {"50 K": 76, "100 K": 75, "200 K": 69, "298 K": 57, "600 K": -14, "1000 K": -163}, "vibrational_entropy_J_per_K_mol_atoms": {"50 K": 0.5, "100 K": 2.6, "200 K": 8.8, "298 K": 15.0, "600 K": 29.5, "1000 K": 41.5}, "isochoric_heat_capacity_J_per_K_mol_atoms": {"50 K": 1.4, "100 K": 5.3, "200 K": 13.2, "298 K": 17.9, "600 K": 22.8, "1000 K": 24.1}, "isochoric_specific_heat_at_298_K_J_per_g_K": 0.604, "mean_on_site_force_constant_N_per_m": {"Zn": 170, "Al": 295, "V": 361, "O": 243}, "rms_displacement_along_one_axis_at_298_K_Å": {"Zn": 0.069, "Al": 0.061, "V": 0.058, "O": 0.067}, "rms_displacement_along_one_axis_at_0_K_Å": {"Zn": 0.039, "Al": 0.043, "V": 0.037, "O": 0.05}, "rms_displacement_by_axis_at_298_K_Å": {"Zn": {"a": 0.07, "b": 0.07, "c": 0.068}, "Al": {"a": 0.058, "b": 0.064, "c": 0.061}, "V": {"a": 0.061, "b": 0.058, "c": 0.056}, "O": {"a": 0.065, "b": 0.068, "c": 0.068}}}, "ground_state": {"method": "r²SCAN+U", "program": "dft", "energy_above_hull_meV_per_atom": 20, "magnetic_order": "antiferromagnetic"}, "notes_on_the_results": {"notes": ["The zone's boundary is listed only where a wave doubles the cell. The softest mode there has 34% of its kinetic energy on Zn, 28% on O, 21% on V and 17% on Al. V moves furthest.", "The spectrum has no gap wider than 6 cm⁻¹.", "The forces are those of its calculated antiferromagnetic order at 0 K.", "Its d or f orbitals are ordered, and how its modes split depends on which of their states the search found."]}, "run_times": {"this_property": ["r²SCAN+U single point, 121 runs (spin-polarised): from 22 s (28 atoms, 96 k-points) to 2.2 min (56 atoms, 48 k-points) on 16 vCPUs, summing to 2.5 h.", "PBEsol+U single point, 2 runs (28 atoms, 36 k-points, spin-polarised): 15 to 17 s each on 4 vCPUs (AMD EPYC).", "PBEsol+U search for the lowest filling of the orbitals (28 atoms, 8 k-points, spin-polarised, light settings): 83 s on 4 vCPUs (AMD EPYC).", "PBEsol+U relaxation, 2 runs (28 atoms, spin-polarised): 17 s (36 k-points, 7 steps) and 19 s (150 k-points, 2 steps) on 16 vCPUs (AMD EPYC).", "PBEsol+U single point with band energies, 3 runs (28 atoms, 150 k-points, spin-polarised): from 16 s (bands at 15 k-points) to 36 s (bands at 97 k-points) on 16 vCPUs (AMD EPYC), summing to 71 s.", "PBEsol+U DFPT permittivity and Born charges with their ground state (28 atoms, 90 k-points, further k-points of its own for the field's response, spin-polarised): 2.7 min on 16 vCPUs (AMD EPYC).", "phonopy, phonon spectrum and thermal properties from given force constants (14 atoms): 26 s on 4 vCPUs (Intel Xeon).", "phonopy, phonon density of states from given force constants (14 atoms): 12 s on 4 vCPUs (Intel Xeon).", "phonopy, phonon dispersion from given force constants (14 atoms): 1 s on 4 vCPUs (Intel Xeon).", "Together these used 42 vCPU-hours."]}}